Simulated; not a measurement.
{"formula": "CuAlTe2", "space_group": "I-42d", "property": "relaxed structure and ground state", "method": {"name": "rev-vdW-DF2", "program": "VASP 6.6.1", "in_general": "The crystal is relaxed with density functional theory in VASP, a plane-wave PAW code, using rev-vdW-DF2, a nonlocal van der Waals functional, with spin. DFT starts from a learned potential's guess (PET-MAD or PET-OMat) where that lies near the starting structure, and from the starting structure too where the guess goes far. A few collinear magnetic orders are tried wherever a moment survives, and the relaxation keeps the starting symmetry unless such an order lowers it. All this is at 0 K, for perfectly ordered crystals, without zero-point energy, spin–orbit coupling or a Hubbard U. VASP gives the energies, forces and stresses, and our own optimiser moves the atoms and the cell, with the stress corrected for the finite cutoff.", "caveats": ["Spin–orbit coupling, which is left out, may narrow this gap. In our tests on 257 tellurides, pooled over methods from PBE and r²SCAN to hybrids and G₀W₀, it took 0.2 eV off the gap in the median, and up to 0.6."]}, "structure": {"cell": {"a": 6.065, "c": 12.038}, "sites": [["Cu", "4a", 0, 0, 0], ["Al", "4b", 0, 0, 0.5], ["Te", "8d", 0.2406, 0.25, 0.125]], "relaxed_in": "rev-vdW-DF2", "starting_structure": "a calculated one from the Materials Project", "before_relaxation": {"space_group": "I-42d", "cell": {"a": 6.035, "c": 12.012}, "sites": [["Cu", "4a", 0, 0, 0], ["Al", "4b", 0, 0, 0.5], ["Te", "8d", 0.2416, 0.25, 0.125]]}}, "values": {"volume_Å3_per_atom": 27.68, "density_g_per_cm3": 5.19, "formation_energy_eV_per_atom": -0.322, "band_gap_eV": 1.04, "least_direct_gap_eV": 1.04, "magnetic_order": "none"}, "measured": ["Measured at an unlisted temperature: a = 5.976 Å and c = 11.804 Å (Hahn et al., Zeitschrift für anorganische und allgemeine Chemie 271, 153, 1953; COD 1542203). The relaxed volume is 5.0% larger. Only the cell is compared, since that entry's coordinates are uncertain."], "notes_on_the_results": {"notes": ["Relaxed CuAlTe₂: space group I-42d, 8 atoms in the primitive cell, 27.68 Å³ per atom, 5.19 g/cm³", "Neighbours: Cu has 4 Te at 2.59 Å [CuTe₄ tetrahedron]. Al has 4 Te at 2.65 Å [AlTe₄ tetrahedron]. Te has 2 Cu at 2.59 Å and 2 Al at 2.65 Å.", "Formation energy: −0.322 eV per atom, from fcc Cu (space group Fm-3m), fcc Al (space group Fm-3m) and trigonal Te (space group P3_121).", "Magnetism: no moments survive from a start with parallel spins.", "Band gap (rev-vdW-DF2): 1.04 eV, direct, at Γ. Spin–orbit coupling, which is left out, may narrow this gap. In our tests on 257 tellurides, pooled over methods from PBE and r²SCAN to hybrids and G₀W₀, it took 0.2 eV off the gap in the median, and up to 0.6."]}, "run_times": {"this_calculation": ["VASP, rev-vdW-DF2 single point, 2 runs (8 atoms): 23 s (3×3×3 k-mesh, spin-polarised, light settings) and 37 s (5×5×5 k-mesh) on 16 vCPUs (AMD EPYC).", "The learned potential PET-OMat, finite-difference Hessian to precondition DFT's relaxation (8 atoms): 11 s on 4 vCPUs (Intel Xeon).", "VASP, rev-vdW-DF2 relaxation (8 atoms, 3×3×3 k-mesh, 3 steps): 68 s on 16 vCPUs (Intel Xeon).", "VASP, rev-vdW-DF2 single point with band energies (8 atoms, 75 k-points, bands at 69 k-points): 57 s on 16 vCPUs (AMD EPYC).", "Together these used 50 vCPU-minutes."]}}